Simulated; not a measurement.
{"formula": "NaVO2", "space_group": "C2/m", "property": "refractive index and optical absorption", "method": {"name": "r²SCAN+U by independent particles, moved to HSE06's gap, without excitons, local fields, phonons or spin–orbit coupling", "program": "dft", "known_error": "We have no test on magnets, and in our tests on 54 other crystals with direct gaps over 1.2 eV, it missed the refractive index measured below the gap by 3% on average."}, "notes": ["HSE06 can hold up moments and open a false gap in a compound that is really a metal, as many with one d electron or a mixed valence are.", "The onsets share the error of HSE06's gap. In our tests on seven magnetic oxides of Ti or V, HSE06's gap was 0.9 to 2.2 eV wider than the measured one.", "The remaining notes are on the crystal's structure and ground state.", "In our tests on oxides, the gap in r²SCAN with a U missed measured ones by 0.5 eV on average, and was about as often too wide as too narrow.", "r²SCAN+U can choose the wrong magnetic order, or give one to a crystal that really has none.", "With a U, an order of the d orbitals can distort a crystal far more than it really does."], "caution": "Some of these results are doubtful; see the notes after them.", "values": {"refractive_index_at_long_wavelengths": 2.01, "electronic_permittivity": 4.03, "refractive_index_at_589_nm": 2.11, "refractive_index_at_589_nm_by_polarisation": {"at 6° from c": 1.86, "nearly perpendicular to the bc plane": 2.03, "along b": 2.39}, "birefringence_at_long_wavelengths": 0.364, "birefringence_at_589_nm": 0.527, "abbe_number": null, "onset_of_direct_absorption_at_1_per_μm_eV": 3.03, "onset_above_band_gap_eV": 0.56, "onset_of_direct_absorption_at_10_per_μm_eV": 3.03, "direct_absorption_at_589_nm_per_μm": 0, "efficiency_of_an_ideal_solar_cell_0.5_μm_thick_by_direct_absorption_percent": 3.2}, "structure": {"cell": {"a": 5.27, "b": 2.971, "c": 5.637, "beta": 108.67}, "sites": [["Na", "2a", 0, 0, 0], ["V", "2d", 0, 0.5, 0.5], ["O", "4i", 0.2288, 0, 0.7028]], "relaxed_in": "r²SCAN+U (U = 1 eV on V)", "starting_structure": "a calculated one from the Materials Project"}, "ground_state": {"method": "r²SCAN+U", "program": "dft", "energy_above_hull_meV_per_atom": 0, "magnetic_order": "antiferromagnetic", "kind_of_order_is_decided_in_this_method": false}, "notes_on_the_results": {"notes": ["Every transition is moved up by 1.53 eV, which makes the least direct gap 3.03 eV, as in HSE06. The band gap in HSE06 is 2.47 eV, and without phonons nothing is absorbed between the two.", "The transition across r²SCAN+U's least direct gap is weak: its Kane energy 2|p|²/m is 0.16 eV, as a mean over polarisations. No transition at that point up to 3.0 eV higher has a mean Kane energy of 1 eV. But absorption is strong just above that gap, so the transition across the least direct gap doesn't describe the edge.", "The polarisations' onsets lie close together: their spread, from where one reaches 1 per μm to where all do, is 0.05 eV.", "Up to 10 eV, the mean ε₂, smoothed, has 5 peaks, of which the lowest in energy and the most prominent are 4.3 at 3.1 eV, 0.79 at 4.4 eV, 2.3 at 5.9 eV and 7.6 at 8.6 eV.", "The mean index rises by 0.1247 from 656 to 486 nm, for an Abbe number of 8.9, which doesn't count, since with phonons the crystal would absorb some of that light across its indirect gap.", "Sunlight (AM1.5G) offers 6.6 mA/cm² above the band gap of 2.47 eV, of which a film 500 nm thick on a mirror, with no reflection at its front, absorbs 1.6 by direct transitions. With only the radiative loss of a perfect absorber with that gap, a film's efficiency would be 3.2%. With so indirect a gap a real film also absorbs with a phonon's help, as silicon does, and could be far more efficient. That is as uncertain as the absorption near the edge.", "The shift exceeds the gap that it corrects, so the strength of the absorption near the edge is uncertain. Where that absorption is strong, the index is uncertain too, even at long wavelengths. In a magnet one shift for all transitions is crude, and those within an ion's own shell, which colour many such crystals, are missing.", "The remaining notes are on the crystal's structure and ground state.", "The crystal's structure is within 0.1 Å of space group R-3m.", "The crystal's relaxation began in space group R-3m with 4 atoms in the primitive cell, and didn't keep that symmetry.", "The magnetic order is undecided, since the states that were compared may fill their orbitals differently."]}, "run_times": {"this_property": ["HSE06 single point with band energies (8 atoms, 80 k-points, bands at 4 k-points, spin-polarised): 18 s on 16 vCPUs (AMD EPYC).", "r²SCAN+U single point with independent-particle optics, 2 runs (8 atoms, 540 k-points, spin-polarised): 14 s (1 k-point for the optics, 22 empty bands) and 2.3 min (31 empty bands) on 16 vCPUs (AMD EPYC).", "Together these used 45 vCPU-minutes."]}}